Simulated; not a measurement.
{"series": "The intrinsic stacking fault on (1 1 1) in zinc-blende InAs, by normal strain", "what_changes": "the normal strain", "about": "These values are gathered from the members' own records, and the series may have further members that aren't given here. A pair of members is compared in the methods that have both. The methods disagree on it if two put it in opposite orders, each by more than any stated margin, and it's otherwise too close to tell if one is within that margin. Signs are counted likewise. A percentage is null where the mean size is within the margin. Agreement between methods doesn't show that they're right.", "quantities": [{"quantity": "the fault's energy, in mJ/m²", "methods_and_checks": [{"for": ["−3% of normal strain", "+3% of normal strain"], "about": "r²SCAN relaxed a member in the DFT code, with plane waves and PAW, and any other functional is a single point on that structure, scaled to its own volume but for HSE06 and TASK. The strain lies along the normal, with the plane's lattice held. Every functional's energy is at r²SCAN's constant normal stress, and counts the work done against that, which is most of the strain's effect, so their agreement on it says little. Against measured intrinsic, I2 and single Shockley faults in 20 semiconductors, the median error was 10% (6 mJ/m²) in r²SCAN, 11% in HSE06, 18% in PBEsol and 29% in LDA. r²SCAN missed by a factor of 1.7 to 4.6 in ZnO, where it was low, and in GaN, InN, BeO, ZnS and ZnSe, where it was high. Other stackings' energies weren't checked. The effect of strain or of carriers hasn't been checked against measurements."}, {"for": ["none"], "about": "r²SCAN relaxed a member in the DFT code, with plane waves and PAW, and any other functional is a single point on that structure, scaled to its own volume but for HSE06 and TASK. Against measured intrinsic, I2 and single Shockley faults in 20 semiconductors, the median error was 10% (6 mJ/m²) in r²SCAN, 11% in HSE06, 18% in PBEsol and 29% in LDA. r²SCAN missed by a factor of 1.7 to 4.6 in ZnO, where it was low, and in GaN, InN, BeO, ZnS and ZnSe, where it was high. Other stackings' energies weren't checked."}], "members": [{"member": "−3% of normal strain", "note": "In HSE06 the DFT code warned of gap_may_close. That is a numerical caution on a cell with little or no gap, and not a finding.", "r2SCAN": 38.9, "HSE06": 34.0, "PBEsol": 39.8, "LDA": 43.7}, {"member": "none", "note": "In HSE06 the DFT code warned of gap_may_close. That is a numerical caution on a cell with little or no gap, and not a finding.", "r2SCAN": 29.8, "HSE06": 26.8, "PBEsol": 32.0, "LDA": 35.5}, {"member": "+3% of normal strain", "note": "In HSE06 the DFT code warned of gap_may_close. That is a numerical caution on a cell with little or no gap, and not a finding.", "r2SCAN": 24.1, "HSE06": 22.2, "PBEsol": 27.5, "LDA": 30.6}], "agreement": {"margin": 2.0, "all methods": {"on_each_member's_sign": {"agree": 3, "disagree": 0}, "on_each_pair's_order": {"agree": 3, "disagree": 0}}, "HSE06 against r2SCAN": {"on_each_member's_sign": {"agree": 3, "disagree": 0}, "on_each_pair's_order": {"agree": 3, "disagree": 0}, "mean_difference": -3.27, "mean_absolute_difference_as_percent_of_the_mean_size": 10.6, "mean_absolute_difference_in_changes_between_members_as_percent_of_their_mean_size": 20.3}, "PBEsol against r2SCAN": {"on_each_member's_sign": {"agree": 3, "disagree": 0}, "on_each_pair's_order": {"agree": 3, "disagree": 0}, "mean_difference": 2.17, "mean_absolute_difference_as_percent_of_the_mean_size": 7.0, "mean_absolute_difference_in_changes_between_members_as_percent_of_their_mean_size": 16.9}, "LDA against r2SCAN": {"on_each_member's_sign": {"agree": 3, "disagree": 0}, "on_each_pair's_order": {"agree": 3, "disagree": 0}, "mean_difference": 5.67, "mean_absolute_difference_as_percent_of_the_mean_size": 18.3, "mean_absolute_difference_in_changes_between_members_as_percent_of_their_mean_size": 11.5}}}, {"quantity": "the narrowing of the gap in the repeated cell, in eV", "methods_and_checks": [{"for": ["−3% of normal strain", "+3% of normal strain"], "about": "Repeating the fault confines an edge that it doesn't bind, which lessens a narrowing or makes it negative. A lone fault has no such part. r²SCAN relaxed a member in the DFT code, with plane waves and PAW, and any other functional is a single point on that structure, scaled to its own volume but for HSE06 and TASK. Against 12 measured falls of an exciton's energy at stacking faults, HSE06's narrowing had a median error of 23% (0.03 eV). It was within 15% for six of seven faults in 4H-SiC and 78% too large for the (4,1) fault, and 31 to 52% too small in GaN, ZnO and GaAs. Other boundaries' levels weren't checked. Cells half as long again moved five narrowings by 0.02 eV (14%) on average, and more than doubled 3C-SiC's, which is polar. The effect of strain or of carriers hasn't been checked against measurements."}, {"for": ["none"], "about": "Repeating the fault confines an edge that it doesn't bind, which lessens a narrowing or makes it negative. A lone fault has no such part. r²SCAN relaxed a member in the DFT code, with plane waves and PAW, and any other functional is a single point on that structure, scaled to its own volume but for HSE06 and TASK. Against 12 measured falls of an exciton's energy at stacking faults, HSE06's narrowing had a median error of 23% (0.03 eV). It was within 15% for six of seven faults in 4H-SiC and 78% too large for the (4,1) fault, and 31 to 52% too small in GaN, ZnO and GaAs. Other boundaries' levels weren't checked. Cells half as long again moved five narrowings by 0.02 eV (14%) on average, and more than doubled 3C-SiC's, which is polar."}], "members": [{"member": "−3% of normal strain", "note": "In HSE06 the DFT code warned of gap_may_close. That is a numerical caution on a cell with little or no gap, and not a finding.", "HSE06": -0.016, "r2SCAN": 0.009, "TASK": -0.018}, {"member": "none", "note": "In HSE06 the DFT code warned of gap_may_close. That is a numerical caution on a cell with little or no gap, and not a finding.", "HSE06": -0.011, "r2SCAN": -0.003, "TASK": -0.005}, {"member": "+3% of normal strain", "note": "In HSE06 the DFT code warned of gap_may_close. That is a numerical caution on a cell with little or no gap, and not a finding.", "HSE06": -0.005, "TASK": -0.006}], "agreement": {"margin": 0.01, "all methods": {"on_each_member's_sign": {"agree": 0, "disagree": 0, "too_close_to_tell": 3}, "on_each_pair's_order": {"agree": 1, "disagree": 1, "too_close_to_tell": 1}}, "TASK against HSE06": {"on_each_member's_sign": {"agree": 1, "disagree": 0, "too_close_to_tell": 2}, "on_each_pair's_order": {"agree": 1, "disagree": 0, "too_close_to_tell": 2}, "mean_difference": 0.001, "mean_absolute_difference_as_percent_of_the_mean_size": 28.1, "mean_absolute_difference_in_changes_between_members_as_percent_of_their_mean_size": null}, "r2SCAN against HSE06": {"on_each_member's_sign": {"agree": 0, "disagree": 0, "too_close_to_tell": 2}, "on_each_pair's_order": {"agree": 0, "disagree": 0, "too_close_to_tell": 1}, "mean_difference": 0.0165, "mean_absolute_difference_as_percent_of_the_mean_size": 122.2, "mean_absolute_difference_in_changes_between_members_as_percent_of_their_mean_size": null}}}]}